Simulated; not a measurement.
{"formula": "LiB3O5", "space_group": "Pna2_1", "property": "the gap in a hybrid whose exact exchange follows the crystal's screening at every distance", "method": {"name": "a range-separated dielectric-dependent hybrid, starting from the crystal as relaxed in r²SCAN", "program": "dft", "run_in": "DD-RSH-CAM", "in_general": "DD-RSH-CAM (Chen et al., 2018, Phys. Rev. Materials 2, 073803) has full exact exchange at short range, and at long range a share 1/ε∞, by r²SCAN. Elements beyond Ni bring spin–orbit coupling, except beside some lanthanides. Zero-point motion is omitted. On 37 semiconductors without O or Cu, at measured cells, its mean error was 0.16 eV, and plain HSE06's 0.22. Many oxides' gaps are 0.5 to 1 eV too wide. The DFT code gives the permittivity, the screening and the levels. Our own scripts fit the range, and find the band edges, taking levels between the k-mesh's points from a like hybrid of shorter range.", "caveats": ["DD-RSH-CAM tends to overestimate gaps over 10 eV. In our tests four that it put at 13.7 to 23.7 eV were 0.6 to 2.1 eV too wide, with zero-point motion allowed for."]}, "notes": ["The DFT code calculated the crystal as relaxed in r²SCAN, with no atom moved, and made its orbitals self-consistent in the dielectric-dependent hybrid DD-RSH-CAM. Here its share of exact exchange falls from 100% at short range to 39.0% at long range, and the rest is PBE's. The share is half way down when two electrons are 0.33 Å apart.", "DD-RSH-CAM tends to overestimate gaps over 10 eV. In our tests four that it put at 13.7 to 23.7 eV were 0.6 to 2.1 eV too wide, with zero-point motion allowed for."], "values": {"band_gap_by_DD-RSH-CAM_in_eV": 11.06, "excess_of_the_least_direct_gap_over_the_band_gap_by_DD-RSH-CAM_in_eV": 0, "electronic_permittivity_by_r²SCAN": 2.56, "inverse_range_of_the_screening_in_Å⁻¹": 1.46}, "structure": {"cell": {"a": 8.384, "b": 7.346, "c": 5.188}, "sites": [["Li", "4a", 0.0826, 0.0684, 0], ["B", "4a", 0.0093, 0.6647, 0.1367], ["B", "4a", 0.1576, 0.7486, 0.7589], ["B", "4a", 0.1949, 0.4422, 0.9405], ["O", "4a", 0.0589, 0.7986, 0.9628], ["O", "4a", 0.0853, 0.5032, 0.141], ["O", "4a", 0.1164, 0.2941, 0.7932], ["O", "4a", 0.1601, 0.8733, 0.5635], ["O", "4a", 0.2405, 0.5901, 0.7595]], "relaxed_in": "r²SCAN", "starting_structure": "a measured one from the Crystallography Open Database"}, "notes_on_the_results": {"notes": ["The share at long range is the inverse of the electronic permittivity, which by perturbation theory in r²SCAN is 2.56, the mean of the principal values 2.48, 2.58 and 2.62.", "The inverse range, μ = 1.46 Å⁻¹, is fitted to the screening, as calculated at 1316 wavevectors in the random-phase approximation on r²SCAN's bands.", "Band gap in DD-RSH-CAM, without spin–orbit coupling: 11.06 eV, direct, at Γ."]}, "run_times": {"this_calculation": ["r²SCAN DFPT permittivity and Born charges with their ground state (36 atoms, 45 k-points): 25 s on one H100 GPU.", "RPA@r²SCAN dielectric matrix at one q-point with its ground state (36 atoms, 2 k-points, 1,333 empty bands, 150 eV screening cutoff): 26 s on 16 vCPUs (AMD EPYC).", "DD-RSH-CAM single point (36 atoms, 24 k-points): 61 s on 16 vCPUs (AMD EPYC).", "DD-RSH-CAM's screened stand-in single point with band energies (36 atoms, 24 k-points, bands at 4 k-points): 81 s on 16 vCPUs (AMD EPYC).", "Together these used 45 vCPU-minutes and 25 s of an H100."]}}